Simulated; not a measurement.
{"formula": "Cs2OsO2Cl4", "space_group": "I4/mmm", "property": "electric field gradients and quadrupole couplings", "method": {"name": "r²SCAN+rVV10", "program": "dft", "known_error": "These runs use's own PAW data, which differ from the ground state's."}, "notes": ["The gradients are for atoms at rest. Vzz is the tensor's principal value of largest size. A coupling is the size of eQVzz/h, for the isotope's tabulated quadrupole moment Q (Stone, IAEA, INDC(NDS)-0833, 2021).", "Spin–orbit coupling is left out, which can move the gradients at and beside Os. In our tests it moved some heavy elements' by next to nothing, and Bi's in Bi₂Se₃ by over half.", "We haven't compared a gradient at Os with measurement, so the known error doesn't cover it.", "The remaining notes are on the crystal's structure and ground state.", "The gap in r²SCAN+rVV10 is typically 20 to 30% too narrow, by our tests."], "values": {"sites": {"Cs": {"Vzz_1e21_V_per_m2": -5.39, "asymmetry": 0.0, "isotope": "133Cs", "quadrupole_coupling_size_MHz": 0.447, "highest_NQR_line_MHz": 0.096}, "Os": {"Vzz_1e21_V_per_m2": -65.0, "asymmetry": 0.0, "Vzz_axis": "along c (towards a neighbouring O)", "isotope": "189Os", "quadrupole_coupling_size_MHz": 1351, "highest_NQR_line_MHz": 676}, "O": {"Vzz_1e21_V_per_m2": -8.78, "asymmetry": 0.0, "isotope": "17O", "quadrupole_coupling_size_MHz": 5.44, "highest_NQR_line_MHz": 1.63}, "Cl": {"Vzz_1e21_V_per_m2": 21.1, "asymmetry": 0.11, "isotope": "35Cl", "quadrupole_coupling_size_MHz": 41.6, "highest_NQR_line_MHz": 20.8}}}, "structure": {"cell": {"a": 7.041, "c": 9.951}, "sites": [["Cs", "4d", 0, 0.5, 0.25], ["Os", "2a", 0, 0, 0], ["O", "4e", 0, 0, 0.1745], ["Cl", "8h", 0.241, 0.241, 0]], "relaxed_in": "r²SCAN+rVV10", "starting_structure": "a calculated one, made by putting other elements into a structure from the Materials Project or the Crystallography Open Database and relaxing it with the learned potential PET-OMat"}, "ground_state": {"method": "r²SCAN+rVV10", "program": "dft", "energy_above_hull_meV_per_atom": 3, "magnetic_order": "none"}, "notes_on_the_results": {"notes": ["By Löwdin's projections in the DFT code, Os's d orbitals hold 5.95 electrons, and dxy + dx²−y² − (dxz + dyz)/2 − dz² is +0.99, with z along the axis of Vzz. These counts move charge from anions to cations, so they compare only between sites with like neighbours, and to about 0.03 electron. A positive imbalance makes Vzz more positive, but uneven p orbitals, which aren't counted, often outweigh it."]}, "run_times": {"this_property": ["r²SCAN+rVV10 single point with electric field gradients (9 atoms, 192 k-points): 27 s on 4 vCPUs (Intel Xeon).", "r²SCAN+rVV10 single point (9 atoms, 192 k-points): 70 s on 4 vCPUs (Intel Xeon).", "Together these used 6.5 vCPU-minutes."]}}